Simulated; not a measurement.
{"formula": "C6H6N4Ni", "space_group": "Pbcn", "property": "Bader charges", "method": {"name": "r²SCAN+rVV10, with Bader's analysis of the density", "program": "our DFT code", "known_error": "In our tests on over 100 crystals, our DFT code's and VASP's mean charges of an element differed by 0.01 e in the median, and by about 0.3 e at most, in perchlorates, where our DFT code's match a calculation with all the electrons."}, "notes": ["Sites are numbered by element in the order of the structure's list, and are given only where an element's atoms differ by 0.05 e or more.", "A Bader charge is not an oxidation state: in a salt it's usually smaller, and in an alloy it also counts how the atoms share the space.", "Our own script averages the atoms' charges, and gives any maximum of the density on a bond between two like atoms of a non-metal or metalloid to those atoms.", "The remaining notes are on the crystal's structure and ground state.", "The gap in r²SCAN+rVV10 is typically 20 to 30% too narrow, by our tests."], "structure": {"cell": {"a": 7.31, "b": 8.716, "c": 10.264}, "sites": [["Ni", "4c", 0, 0.0659, 0.25], ["C", "8d", 0.1076, 0.3118, 0.4247], ["C", "8d", 0.2148, 0.2098, 0.7568], ["C", "8d", 0.2286, 0.4321, 0.4256], ["N", "8d", 0.1456, 0.223, 0.3179], ["N", "8d", 0.1595, 0.0819, 0.8185], ["H", "8d", -0.003, 0.2837, 0.4902], ["H", "8d", 0.1563, 0.2518, 0.6675], ["H", "8d", 0.2428, 0.4752, 0.9942]], "relaxed_in": "r²SCAN+rVV10", "starting_structure": "a measured one from the Crystallography Open Database"}, "values": {"mean_charges_e": {"Ni": 0.97, "C": 0.6, "N": -1.29, "H": 0.09}, "charges_of_unlike_sites_e": {"C1": 0.38, "C2": 1.04, "C3": 0.39}, "mean_basin_volumes_Å3": {"Ni": 13.8, "C": 10.2, "N": 11.9, "H": 6.1}}, "ground_state": {"method": "r²SCAN+rVV10", "program": "our DFT code", "energy_above_hull_meV_per_atom": 160, "magnetic_order": "none"}, "notes_on_the_results": {"notes": ["The basins leave out 2% of the cell, where the density is under 0.001 electrons per bohr³."]}, "run_times": {"this_property": ["Our DFT code, r²SCAN+rVV10 single point with Bader charges (68 atoms, 72 k-points): 50 s on 16 vCPUs (AMD EPYC)."]}}